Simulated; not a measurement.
{"step": "SiH3N(CH3)2* → SiH2N(CH3)2* + H*", "covered_by": "(EtCp)*, 3 in the cell, or 1.9 a nm²", "abbreviations": {"EtCp": "ethylcyclopentadienyl, C7H9"}, "face": "NiSi(111)", "about": "Part of a network of reactions for the thermal atomic layer deposition of NiSi on itself. The slab was cut from the crystal at rev-vdW-DF2's lattice (a = 5.156, b = 3.364, c = 5.600 Å), and is 8.2 Å thick, with its lowest 57% of atoms held and Ni and Si outermost. In rev-vdW-DF2 it had the lowest surface energy, by only 1 to 3%, of 39 endings of 9 low-index faces that aren't polar, each in its smallest cell, at chemical potentials midway between those of the film's equilibria with its two neighbouring solids. In rev-vdW-DF2's tests of this slab with Cl, CO and an adatom, a finer k-mesh than the energies' moved an energy of adsorption by up to 0.01 eV (0.8%), a wider cell (where the site was the same) by 0.009 eV (0.7%), and more held layers by 0.03 eV (2.3%), where the percentages are of those energies' mean size.", "method": "Plane-wave PAW DFT in our DFT code. rev-vdW-DF2 made the structures and vibrations, from starts that learned potentials proposed, and r²SCAN+rVV10, optB88-vdW and RPBE are single points on those structures. optB88-vdW is close kin to rev-vdW-DF2, so their agreement shows little. RPBE has no dispersion, so it binds large fragments too weakly, to the slab and to each other. A star marks what is adsorbed. Energies are electronic, with no zero-point energy unless they say so. PET-MAD ran with D3 dispersion. The slab is Ni56Si64, with its lowest 68 atoms held, in a cell of 1.54 nm² by 27.5 Å, with a dipole correction. Its k-mesh is 2×2 shifted for structures and 3×3 shifted for energies, which are extrapolated from a Gaussian smearing of 0.2 eV. Each energy had a search for lower electronic states. rev-vdW-DF2's also tested for a magnet, and the other methods have spin only where it found one. In a bond or a structure the slab's atoms are marked (s) and the layer's (l), and z is from the slab's highest atom under the layer alone. Atoms count as bonded within 1.22 times the sum of their covalent radii plus 0.1 Å, and hollows of different stacking aren't told apart. Wavenumbers are with the slab held still, so by the reduced mass the stretch of a bond to one of its atoms is too low, by up to about half where that atom is much the lighter. The layer is held still too, so the stretch of a heavy atom's bond to one of its light atoms can be several times too low. The layer's copies are spectators, and whatever the equation names is added to them. Every structure has that same count, which stay whole on the slab but are arranged anew, and its energy is taken against the layer alone, as its own search arranged it, which needn't be the lowest way. What is added can squeeze the spectators into the rest of a small cell, which can cost more than on a wide face at this coverage. Only a metal atom that is added, bare or in a complex, may bond to spectators, and not if one of its ligands is their like. Any other bond to one counts as another species, and so as another step. Whether such a layer would form, or last at a process's temperature, isn't tested here. Each reactant and product is at its lowest found, in a cell of its own with the whole layer. But SiH3N(CH3)2* was sought by landing the free molecule, so a lower form may lie behind a barrier. A path may pass through such a form, and the values still count from the given one.", "the_layer_alone_in_rev-vdW-DF2": {"copies_by_their_bonds": {"C to 1 Si (×3)": 3}}, "search": "The learned potential PET-MAD began 18 scans and 40 guesses with the bonds half made, tried tops in 80 further arrangements of the spectators, and refined the lowest. DFT tried 3 of its lowest paths, and a lower one may exist. Moves between sites, of the spectators too, are taken to be faster than the step.", "known_errors": ["Against 15 barriers of small molecules on Ru, Rh, Ir and NiAl, derived from measurements (three are those of functionals that match molecular beams, one of them RPBE), the mean absolute error was 0.41 eV (46% of the mean size) in rev-vdW-DF2, 0.50 (55%) in r²SCAN+rVV10, 0.35 (39%) in optB88-vdW and 0.16 (18%) in RPBE. On average rev-vdW-DF2 put the 7 from the gas 0.56 eV (77%) too low, the 5 splittings on the surface 0.29 eV (31%) too low and the 3 recombinations 0.28 eV (22%) too high. In rev-vdW-DF2, 29 differences between them of over 0.2 eV (0.87 on average) were 58% off, and 86% had the right sign. So rev-vdW-DF2 missed our pass mark (0.2 eV and 25%, with differences under 50% off and 85% right in sign). RPBE met it. Trends between faces are barely tested. No measured case had a halogen, a precursor or a large ligand, or was on Mo or a silicide.", "That check is of clean faces. Among spectators only two values were checked, water's binding among O on Ru and CO's barrier to burning among O on Rh (with 0.44 of a layer, against the measured 0.5), and the mean absolute error was 0.18 eV (20% of the mean size) in rev-vdW-DF2, 0.33 (37%) in r²SCAN+rVV10, 0.18 (21%) in optB88-vdW and 0.27 (30%) in RPBE. These are too few for a pass.", "A lower arrangement may exist. A fragment that is no step's reactant has seldom had such a start.", "Of 161 random states and tops on covered faces, a search twice as long from another seed found one lower by over 0.1 eV for 29 (18%), by 1.12 eV at most, and only a higher one for 25. It found one for 1 of the 2 that had none.", "In 14 random cases with no spin in the narrower cells, VASP's r²SCAN+rVV10 gave the saddles' heights over their two ends within 0.008 eV of this program's on average (1.0% of their mean size), and 0.04 eV at worst."], "outcome": "The top is a saddle that was converged on DFT's forces, with a negative curvature along its mode. DFT relaxations from its two sides gave the structures before and after it. Those could stop at 0.05 eV/Å, so either may be a shelf and no true minimum. The saddle's mode hardly changes the reacting Si–H distance, so it's mainly another motion, such as a turn, a slide or an approach to the slab.", "top_above_the_reactants_eV": {"covered": {"rev-vdW-DF2": 0.11, "r²SCAN+rVV10": 0.1, "optB88-vdW": 0.16, "RPBE": 0.17, "range": "0.07 eV, 52% of their mean size (0.06 eV without RPBE)"}, "clean": {"rev-vdW-DF2": 0.08, "r²SCAN+rVV10": 0.06, "optB88-vdW": 0.13, "RPBE": 0.12}}, "top_above_the_free_molecule_eV": {"covered": {"rev-vdW-DF2": -0.63, "r²SCAN+rVV10": -0.8, "optB88-vdW": -0.7, "RPBE": 0.77, "range": "1.57 eV, 217% of their mean size (0.17 eV without RPBE)", "signs": "differ, but only by RPBE's"}, "clean": {"rev-vdW-DF2": -1.13, "r²SCAN+rVV10": -1.33, "optB88-vdW": -1.11, "RPBE": 0.03}}, "rise_of_the_top_from_the_clean_face_eV": {"rev-vdW-DF2": 0.5, "r²SCAN+rVV10": 0.54, "optB88-vdW": 0.41, "RPBE": 0.74, "range": "0.33 eV, 60% of their mean size (0.13 eV without RPBE)", "signs": "agree"}, "rates": {"about": "By transition-state theory, at kT/h over the highest in free energy of the top and the two sides, with no tunnelling, diffusion or count of equivalent paths. Where two fragments meet, a constant is per site, and is to be multiplied by both coverages. The adsorbate's atoms vibrate harmonically on a rigid slab, with imaginary modes and those under 50 cm⁻¹ raised to that, which understates the entropy of what is loosely bound. They leave out the layer's own vibrations and the entropy of its arrangements. The products apart have no energy here, so no rise to them is counted.", "°C": [200, 300, 400], "forward": {"rev-vdW-DF2_zero_point_change_to_the_top_eV": -0.03, "rev-vdW-DF2_prefactor_over_the_top_at_300_°C_per_s": "2.1e+12", "log10_rate_constant_per_s": {"rev-vdW-DF2": [11.4, 11.6, 11.7], "r²SCAN+rVV10": [11.5, 11.7, 11.8], "optB88-vdW": [10.9, 11.2, 11.4], "RPBE": [10.8, 11.1, 11.3], "range": [0.7, 0.6, 0.5], "range_without_RPBE": [0.6, 0.5, 0.4]}}, "from_the_gas": {"about": "Of an ideal gas that is trapped at every collision, and then either leaves or takes this step, on 15 sites a nm². It assumes a free way to where the path begins, which may be a ready hole in the layer, so the real chance may be orders of magnitude lower.", "collisions_per_site_and_s_at_10_Pa": [9300.0, 8500.0, 7800.0], "log10_chance_per_collision_if_the_way_in_is_free": {"rev-vdW-DF2": [-0.3, -1.0, -1.6], "r²SCAN+rVV10": [0.0, -0.1, -0.5], "optB88-vdW": [-0.1, -0.5, -1.1], "RPBE": [-14.9, -13.3, -12.1], "range": [14.9, 13.2, 11.6], "range_without_RPBE": [0.3, 0.9, 1.1]}}}, "in_rev-vdW-DF2": {"apart": {"SiH3N(CH3)2*": "N to 1 Si", "H*": "H to 1 Si"}, "along_the_path": {"before": {"eV_against_the_top_on_the_structures_mesh": -0.09, "parting_Si10–H12_Å": 1.48, "bonded": "N to 1 Si"}, "top": {"eV_against_the_top_on_the_structures_mesh": 0.0, "parting_Si10–H12_Å": 1.51, "bonded": "N to 1 Si"}, "after": {"eV_against_the_top_on_the_structures_mesh": -0.51, "parting_Si10–H12_Å": 2.83, "bonded": "N to 1 Si; Si to 1 Ni and 2 Si; H to 1 Ni and 1 Si"}}, "at_the_top": {"bonds_to_the_slab_Å": {"N5–Si(s)": [2.04]}, "own_bonds_Å": {"C1–N5": 1.5, "N5–C6": 1.49, "N5–Si10": 1.83, "Si10–H11": 1.49, "Si10–H12": 1.51, "Si10–H13": 1.5}, "bader_charge_e": -0.08, "bader_charges_e": {"C1": 0.25, "N5": -1.5, "C6": 0.26, "Si10": 2.65}, "work_function_eV": {"the_layer_alone": 3.83, "with_it": 3.45}, "wavenumbers_cm-1": "46 92 96 128 171 203 230 288 310 323 354 429 589 617 658 768 834 876 909 1002 1080 1097 1152 1207 1381 1405 1411 1422 1433 1439 1974 2082 2184 2916 2918 2995 3004 3005 3074", "to_the_nearest_spectators_Å": ["H8–H(l) 1.80", "H12–H(l) 2.07", "H2–H(l) 2.25"], "structure_Å": "C1 0.00 0.00 2.62; H2 0.04 -1.09 2.45; H3 0.88 0.44 2.13; H4 0.00 0.20 3.70; N5 -1.25 0.55 2.01; C6 -1.51 1.93 2.50; H7 -1.63 1.92 3.60; H8 -0.67 2.58 2.24; H9 -2.42 2.33 2.02; Si10 -2.60 -0.56 2.52; H11 -3.90 0.15 2.44; H12 -2.43 -1.79 1.65; H13 -2.27 -0.86 3.95; Si(s) -1.02 0.47 -0.02; H(l) 0.63 3.81 2.10; H(l) -2.42 -3.77 2.27; H(l) 1.79 -2.46 2.08"}}, "notes": ["Some of the clean face's values are from a cell of another width.", "On the clean face, the saddle's mode hardly changes the reacting Si–H distance, so it's mainly another motion, such as a turn, a slide or an approach to the slab.", "In RPBE the reactant lies above the free molecule at this structure, so barriers and rates from that state mean little there."], "doubts": ["The barrier to getting through the layer from the gas has no estimate here, and may be what limits this step.", "Some of these results are doubtful; see the notes after them."], "notes_on_the_results": {"doubts": ["In rev-vdW-DF2 1 of 5 starts of SiH3N(CH3)2* on the clean face didn't stay as they were. The lowest of those became SiH2N(CH3)2* + H*, 0.48 eV below the given state, which may be short-lived.", "On PET-MAD 13 of 112 starts of SiH3N(CH3)2* on the clean face broke up, so it may split as it lands. Its state is only the lowest that stayed whole.", "On a rigid slab the saddle has no imaginary mode, so its lowest one is left out of the rates."]}, "run_times": ["a search for a fragment's layers with the learned potential PET-MAD (200 atoms): 2,948 s on 16 vCPUs (AMD EPYC).", "anneals by molecular dynamics, and relaxations with a learned potential, and not DFT (168 atoms): 89 s on one shared H100.", "relaxations with a learned potential, and not DFT (168 atoms): 2 s on one shared H100.", "rev-vdW-DF2 relaxation of a slab in our DFT code, 4 runs (168 atoms): 301 to 651 s each on 16 vCPUs (AMD EPYC).", "rev-vdW-DF2 single point on a slab in our DFT code, with a search for lower electronic states, 3 runs (168 to 181 atoms): 46 to 1,355 s each on 16 vCPUs (AMD EPYC, Intel Xeon).", "a search for a fragment's poses with the learned potential PET-MAD (133 atoms): 1,913 s on 16 vCPUs (Intel Xeon).", "a search for a step's saddles with the learned potential PET-MAD, 2 runs (133 to 181 atoms): 2,851 to 2,877 s each on 16 vCPUs (AMD EPYC).", "a search for a fragment's poses among spectators with the learned potential PET-MAD (181 atoms): 1,801 s on 16 vCPUs (AMD EPYC).", "rev-vdW-DF2 search for a saddle and its ends in our DFT code, with the learned potential PET-MAD choosing the steps (181 atoms): 3,740 s on 16 vCPUs (Intel Xeon).", "r²SCAN+rVV10 single point on a slab in our DFT code, with a search for lower electronic states, 2 runs (168 to 181 atoms): 433 to 475 s each on 16 vCPUs (AMD EPYC).", "optB88-vdW single point on a slab in our DFT code, with a search for lower electronic states, 2 runs (168 to 181 atoms): 131 to 186 s each on 16 vCPUs (AMD EPYC).", "RPBE single point on a slab in our DFT code, with a search for lower electronic states, 2 runs (168 to 181 atoms): 105 to 120 s each on 16 vCPUs (AMD EPYC).", "rev-vdW-DF2 force constants of an adsorbate by finite differences in our DFT code, 3 runs (181 atoms): 746 to 1,658 s each on 16 vCPUs (AMD EPYC, Intel Xeon)."]}